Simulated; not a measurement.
{"formula": "CaSc2S4", "space_group": "Cmcm", "property": "large polarons", "method": {"name": "r²SCAN, by Fröhlich's model and Feynman's solution of it, from the band masses, the Born charges and the vibrations at Γ", "program": "dft", "known_error": "In our tests on six simple semiconductors and halides, the electrons' coupling lay within 20% of the value that follows from measurements in five (listed by Devreese, arXiv:cond-mat/0004497) and was half of it in CuCl (whose measured phonon we took from memory), and holes, edges of d or f bands and compounds of Pb, Bi or Po weren't tested."}, "notes": ["Masses are in electron masses, at the polar phonons' energy from each band edge, and α is the Fröhlich coupling. The model leaves out short-range forces, which can trap a carrier whatever its α.", "Here k is in the reciprocal vectors of the cell that is given.", "The remaining notes are on the crystal's structure and ground state.", "The gap in r²SCAN is typically 20 to 30% too narrow, by our tests."], "caution": "Some of these results are doubtful; see the notes after them.", "values": {"electron_frohlich_coupling": null, "electron_polaron_binding_meV": null, "electron_polaron_mass_m_e": null, "hole_frohlich_coupling": null, "hole_polaron_binding_meV": null, "hole_polaron_mass_m_e": null, "mean_longitudinal_polar_phonon_meV": null}, "structure": {"cell": {"a": 3.73, "b": 12.241, "c": 12.747}, "sites": [["Ca", "4c", 0, 0.1123, 0.25], ["Sc", "8f", 0, 0.3657, 0.069], ["S", "4a", 0, 0, 0], ["S", "4c", 0, 0.4468, 0.25], ["S", "8f", 0, 0.2704, 0.6138]], "relaxed_in": "r²SCAN", "starting_structure": "a calculated one from the Alexandria database"}, "ground_state": {"method": "r²SCAN", "program": "dft", "energy_above_hull_meV_per_atom": 10, "magnetic_order": "none"}, "notes_on_the_results": {"notes": ["A polar vibration is so soft that the coupling depends on small errors in the forces. The lowest polar one lies at 23 cm⁻¹, and its kinetic energy is 52% S, 25% Sc and 23% Ca. Adding (2.5 meV)² to the square of each vibration's energy changes the coupling by more than our limit of 8%.", "ε∞ is 6.82 and ε₀ is too large to be sure of, and 1/ε∞ − 1/ε₀, as a mean over directions, is 0.112. The longitudinal polar modes that screen most lie between 4 and 50 meV. One mean stands for them only roughly. Of all this, only ε∞ counts as a value.", "Electrons, at the zone-boundary point k = (0, 1, 0): the conductivity mass is 0.63, and α uses ⟨√m⟩² = 0.71. Summed over the polar modes, α is 2.35, and with a mean phonon of 28 meV the length √(ħ/2mω) is 13.8 Å. The polaron is bound by 68.3 meV, and its mass is 1.1. By direction and band, the masses run from about 0.34 to 1.4 or more, so one mass stands for them only roughly. None of these numbers for the electrons counts as a value, since they rest on that soft vibration.", "Holes, at Γ: the conductivity mass is 0.65, and α uses ⟨√m⟩² = 0.79. Summed over the polar modes, α is 2.24, and with a mean phonon of 31 meV the length √(ħ/2mω) is 12.5 Å. The polaron is bound by 71.2 meV, and its mass is 1.3. With the band's anisotropy, the coupling is taken to add to the polaron's mass as α = 3.18 would in a round band. By direction and band, the masses run from about 0.30 to 2.2 or more, so one mass stands for them only roughly. None of these numbers for the holes counts as a value, since they rest on that soft vibration.", "With so narrow a calculated gap, ε∞ and a light band's mass can be far off, and the polarons' values with them.", "The remaining notes are on the crystal's structure and ground state.", "The crystal lies 10 meV per atom above another structure of this formula, a measured one (COD 2106988) in space group Pnma."]}, "run_times": {"this_property": ["r²SCAN DFPT Γ-point phonons, permittivity and Born charges with their ground state (14 atoms, 80 k-points, further k-points of its own for the field's response): 1.7 min on 16 vCPUs (Intel Xeon).", "r²SCAN DFPT Γ-point phonons with their ground state (14 atoms, 192 k-points): 84 s on 16 vCPUs (Intel Xeon).", "r²SCAN single point with band energies, 2 runs (14 atoms, 40 k-points, bands at 56 k-points): 7 to 16 s each on 16 vCPUs (Intel Xeon).", "Together these used 56 vCPU-minutes."]}}